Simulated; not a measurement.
{"formula": "VSb2O5", "space_group": "Pnma", "property": "orbital make-up of the electronic states", "method": {"name": "r²SCAN+U (U = 1 eV on V), with Löwdin's projections of the states", "program": "our DFT code", "known_error": "In our tests on eleven compounds of Cr to Ni, VASP's U, which acts on other orbitals than our DFT code's, gave the d states 1 to 9 points more of the valence edge, in one made the lowest empty state another band's, and moved the d states' centre up by up to 0.4 eV and the anion's p down by up to 0.6 in the five where those were compared, while another choice of orbitals often changes a share by 10 to 60% of itself."}, "notes": ["Our DFT code projects the states on free atoms' orbitals, made orthogonal by Löwdin's method, and our own script averages over energy, so counts and shares are approximate.", "A shell's centre is the mean energy of the middle 80% of its filled states, over all its element's atoms, and its marks are the means around their 10% and 90% points. Its count includes its share of the bonds, so a formally empty shell has one too.", "What a shell has below the lowest energy that is counted, as in the 2s bands of N, O and F, is left out, so its count can be short.", "Energies are from the valence-band top, and states are counted down to −12 eV, or −17 for Sb 5s. A shell may have gaps between its marks, so its centre is a mean and needn't be a level. Weight in a distant band can pull a mark far out, and the centre too.", "The U lowers the filled states of the shell that it acts on and raises the empty ones, so these figures depend on its size.", "The shares of the highest filled and the lowest empty state are means over any states that are degenerate with them. Those within 0.3 eV can differ, since a flatter band nearby can outweigh that state.", "The rest of the states lies in shells that aren't named, such as most elements' outer s, or in no orbital, as between the atoms. Most metals' empty p shells aren't projected on, so their neighbours' counts and shares take in part of that weight.", "These states are calculated without spin–orbit coupling, which would split Sb 5p.", "The remaining notes are on the crystal's structure and ground state.", "r²SCAN+U can choose the wrong magnetic order, or give one to a crystal that really has none.", "A U can give moments to a compound with one d electron that really has none, as it does the metal SrVO₃, and VO₂, whose ions really pair."], "caution": "The crystal's structure or ground state is in some doubt; see the notes after the results.", "structure": {"cell": {"a": 5.511, "b": 17.935, "c": 4.875}, "sites": [["V", "4c", 0.1723, 0.25, 0.1208], ["Sb", "8d", 0.1777, 0.5891, 0.9678], ["O", "4c", 0.1586, 0.25, 0.7936], ["O", "8d", 0.0763, 0.6787, 0.7426], ["O", "8d", 0.1342, 0.0439, 0.1604]], "relaxed_in": "r²SCAN+U (U = 1 eV on V)", "starting_structure": "a measured one from the Crystallography Open Database"}, "values": {"filled_shells": {"V 3d": {"electrons_per_atom": 3.1, "centre_eV": -3.09, "lower_mark_eV": -5.7, "upper_mark_eV": -0.1}, "Sb 5s": {"electrons_per_atom": 1.5, "centre_eV": -6.97, "lower_mark_eV": -10.3, "upper_mark_eV": -1.6}, "Sb 5p": {"electrons_per_atom": 1.5, "centre_eV": -4.5, "lower_mark_eV": -6.6, "upper_mark_eV": -1.6}, "O 2p": {"electrons_per_atom": 4.9, "centre_eV": -4.03, "lower_mark_eV": -7.0, "upper_mark_eV": -2.2}}, "shares_within_0.3_eV_of_the_valence_band_top_percent": {"V 3d": 80, "O 2p": 16, "Sb 5p": 3, "the rest": 2}, "shares_within_0.3_eV_of_the_conduction_band_bottom_percent": {"Sb 5p": 57, "V 3d": 15, "O 2p": 12, "Sb 5s": 2, "the rest": 14}, "shares_of_the_highest_filled_state_percent": {"V 3d": 79, "O 2p": 17, "Sb 5p": 3, "the rest": 1}, "shares_of_the_lowest_empty_state_percent": {"Sb 5p": 57, "V 3d": 17, "O 2p": 9, "Sb 5s": 1, "the rest": 16}}, "ground_state": {"method": "r²SCAN+U", "program": "our DFT code", "energy_above_hull_meV_per_atom": 15, "magnetic_order": "antiferromagnetic"}, "notes_on_the_results": {"notes": ["The remaining notes are on the crystal's structure and ground state.", "The electrons with a U may settle in several states, and this is the lowest that a search found in this cell."]}, "run_times": {"this_property": ["Our DFT code, r²SCAN+U single point with density of states (64 atoms, 45 k-points, 360-point k-mesh for the density of states, spin-polarised): 9.5 min on 16 vCPUs (AMD EPYC)."]}}